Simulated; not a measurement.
{"formula": "Fe3O4F2", "space_group": "C2/m", "property": "Bader charges", "method": {"name": "r²SCAN+U (U = 2.5 eV on Fe), with Bader's analysis of the density", "program": "our DFT code", "known_error": "In our tests on over 100 crystals, our DFT code's and VASP's mean charges of an element differed by 0.01 e in the median, and by about 0.3 e at most, in perchlorates, where our DFT code's match a calculation with all the electrons."}, "notes": ["A Bader charge is not an oxidation state: in a salt it's usually smaller, and in an alloy it also counts how the atoms share the space.", "Our own script averages the atoms' charges, and gives any maximum of the density on a bond between two like atoms of a non-metal or metalloid to those atoms.", "The remaining notes are on the crystal's structure and ground state.", "In our tests on oxides, the gap in r²SCAN with a U missed measured ones by 0.5 eV on average, and was about as often too wide as too narrow.", "r²SCAN+U can choose the wrong magnetic order, or give one to a crystal that really has none."], "caution": "The crystal's structure or ground state is in some doubt; see the notes after the results.", "values": {"mean_charges_e": {"Fe": 2.0, "O": -1.11, "F": -0.78}, "mean_basin_volumes_Å3": {"Fe": 7.4, "O": 12.5, "F": 11.7}}, "structure": {"cell": {"a": 9.168, "b": 6.27, "c": 7.379, "beta": 115.63}, "sites": [["Fe", "2a", 0, 0, 0], ["Fe", "2c", 0, 0, 0.5], ["Fe", "4i", 0.3179, 0, 0.3403], ["Fe", "4i", 0.3336, 0, 0.8297], ["O", "4g", 0, 0.2954, 0], ["O", "4i", 0.0952, 0, 0.2782], ["O", "8j", 0.1627, 0.1946, 0.6551], ["F", "4i", 0.2397, 0, 0.0355], ["F", "4i", 0.4421, 0, 0.6383]], "relaxed_in": "r²SCAN+U (U = 2.5 eV on Fe)", "starting_structure": "a calculated one from the Materials Project"}, "ground_state": {"method": "r²SCAN+U", "program": "our DFT code", "energy_above_hull_meV_per_atom": 97, "magnetic_order": "ferrimagnetic"}, "notes_on_the_results": {"notes": ["The remaining notes are on the crystal's structure and ground state.", "Another structure of this formula, one from the Materials Project in space group Pnnm, lies 20 meV per atom below the crystal."]}, "run_times": {"this_property": ["Our DFT code, r²SCAN+U single point with Bader charges (18 atoms, 192 k-points, spin-polarised): 37 s on 16 vCPUs (AMD EPYC)."]}}